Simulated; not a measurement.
{"formula": "TlTaS4", "space_group": "C2/c", "property": "relaxed structure and formation energy", "method": {"name": "r²SCAN+rVV10", "program": "our DFT code"}, "notes": ["The values with spin–orbit coupling rest on a further run, with no atom moved. All the others leave it out. In our tests on six compounds, our DFT code and VASP differed by 0.01 eV per atom on average in the coupling's effect on the formation energy.", "The hull is built from a list of measured and predicted phases of these elements, in the same method. Most of those were relaxed by a learned potential and then loosely by DFT, which in a few left the potential's cell as it was.", "In our tests the cohesive energies of 22 transition metals missed by 0.4 eV per atom on average, and a compound carries its elements' errors in proportion.", "Without spin–orbit coupling, which lowers free atoms of Tl, Pb, Bi and Po, the cohesive energy is too high.", "A label such as S1 counts that element's sites, in the structure's order.", "The formation energy is relative to hcp Tl, bcc Ta and orthorhombic S₈.", "Our list of phases has no other structure of this formula, so none was compared.", "The gap in r²SCAN+rVV10 is typically 20 to 30% too narrow, by our tests."], "values": {"formation_energy_eV_per_atom": -0.736, "energy_above_hull_meV_per_atom": 66, "cohesive_energy_eV_per_atom": 4.57, "band_gap_eV": 1.21, "gap_is_direct": false, "least_direct_gap_eV": 1.22, "density_g_per_cm3": 5.62, "volume_Å3_per_atom": 25.28, "magnetic_order": "none", "formation_energy_with_spin_orbit_eV_per_atom": -0.707, "band_gap_with_spin_orbit_eV": 1.19, "least_direct_gap_with_spin_orbit_eV": 1.21, "dimensions_of_bonding": 3, "is_polar": false, "nearest_neighbours_Å": {"S–S": 2.07, "Ta–S": 2.41, "Tl–S": 3.16}, "neighbours": {"Tl": "8 S at 3.16 to 3.34 Å", "Ta": "6 S (2 at 2.41, 2 at 2.42 and 2 at 2.43 Å)", "S1": "1 S at 2.07 Å, 1 Ta at 2.41 Å (S–S–Ta 65°) and 2 Tl at 3.16 and 3.34 Å", "S2": "2 Ta at 2.42 and 2.43 Å (95° apart) and 2 Tl at 3.27 and 3.28 Å"}, "shortest_distances_of_other_pairs_Å": {"Ta–Ta": 3.57}, "lowest_mixture_of_other_formulas": [{"formula": "TlTaS5", "space_group": "P2_1/c", "share_of_atoms": 0.583, "formation_energy_eV_per_atom": -0.69, "structure_is_by_analogy": true}, {"formula": "TlTaS3", "space_group": "Pnma", "share_of_atoms": 0.417, "formation_energy_eV_per_atom": -0.959, "structure_is_from": "the Materials Project"}], "energy_above_that_mixture_meV_per_atom": 66}, "structure": {"cell": {"a": 7.819, "b": 11.897, "c": 6.526, "beta": 92.32}, "sites": [["Tl", "4e", 0, 0.1353, 0.25], ["Ta", "4e", 0, 0.5605, 0.25], ["S", "8f", 0.1091, 0.2568, 0.665], ["S", "8f", 0.2056, 0.474, 0.03]], "relaxed_in": "r²SCAN+rVV10", "before_relaxation": {"source": "a calculated one from the Alexandria database", "space_group": "C2/c", "cell": {"a": 7.84, "b": 13.674, "c": 6.525, "beta": 92.63}, "sites": [["Tl", "4e", 0, 0.1365, 0.25], ["Ta", "4e", 0, 0.5552, 0.25], ["S", "8f", 0.0922, 0.2855, 0.6409], ["S", "8f", 0.2109, 0.4931, 0.0064]]}}, "notes_on_the_results": {"notes": ["DFT reaches this structure both by itself and after a learned potential has taken the relaxation's first steps. No distortion of lower symmetry was looked for, except any that an order of spins or orbitals brings, so the crystal may be unstable against one.", "Through its 8 S, Tl shares faces with 2 Ta, edges with 4 Tl, and corners with 6 Ta. Through its 6 S, Ta shares faces with 2 Tl, edges with 2 Ta, and corners with 6 Tl.", "No moments survive from a start with parallel spins.", "The band gap is indirect, from a point near k = (0.56, 0, 0.08) to a point near k = (0.14, 0.03, −0.01). The least direct gap lies at a point near k = (0.14, 0, 0). Here k is in the reciprocal axes of the conventional cell."], "on_the_method": {"known_error": "On compounds with a large volume per atom in our tests, it missed measured formation enthalpies by 0.06 eV per atom and volumes by 1.7% on average. Its competing phases and elements may have used any of our builds. Put on one zero, their energies agreed within 0.13 meV per atom in nine of ten, but about one magnetic run in fifty ended in another state."}}, "run_times": {"relaxation_and_ground_state": ["The learned potential PET-MAD, first guess at the structure, which DFT may not use (12 atoms): 13 s on 4 vCPUs (AMD EPYC).", "Our DFT code, r²SCAN+rVV10 single point, 3 runs (12 atoms): from 7 s (3×3×3 k-mesh) to 27 s (36 k-points, spin-polarised) on 4 vCPUs (Intel Xeon), summing to 55 s.", "Our DFT code, r²SCAN+rVV10 relaxation, 4 runs (12 atoms): from 6 s (3×3×3 k-mesh, 7 steps) to 11 s (36 k-points, 9 steps) on 16 vCPUs, summing to 33 s.", "Our DFT code, r²SCAN+rVV10 single point with band energies, 3 runs (12 atoms, 36 k-points): from 5 s (bands at 30 k-points) to 13 s (bands at 78 k-points) on 16 vCPUs (Intel Xeon), summing to 25 s.", "Our DFT code, r²SCAN+rVV10+SOC single point with band energies (12 atoms, 3×3×3 k-mesh, bands at 14 k-points): 8 s on 16 vCPUs (Intel Xeon).", "Together these used 22 vCPU-minutes."]}}